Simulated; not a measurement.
{"formula": "Cu2ZrTe3", "space_group": "C2/m", "property": "relaxed structure and formation energy", "method": {"name": "r²SCAN+rVV10", "program": "dft", "known_error": "On compounds with a large volume per atom in our tests, it missed measured formation enthalpies by 0.06 eV per atom and volumes by 1.7% on average. Its competing phases and elements may have used any of our builds. Put on one zero, their energies agreed within 0.13 meV per atom in nine of ten, but about one magnetic run in fifty ended in another state."}, "notes": ["A learned potential took the relaxation's first steps, and DFT finished it. No distortion of lower symmetry was looked for, except any that an order of spins or orbitals brings, so the crystal may be unstable against one.", "The values with spin–orbit coupling rest on a further run, with no atom moved. All the others leave it out.", "The hull is built from a list of measured and predicted phases of these elements, in the same method. Most of those were relaxed by a learned potential and then loosely by DFT, which in a few left the potential's cell as it was.", "In our tests the cohesive energies of 22 transition metals missed by 0.4 eV per atom on average, and a compound carries its elements' errors in proportion.", "A label such as Cu1 counts that element's sites, in the structure's order.", "The formation energy is relative to fcc Cu, ω-Zr (lower in r²SCAN+rVV10 than its usual form) and trigonal Te.", "Our list of phases has no other structure of this formula, so none was compared.", "r²SCAN+rVV10 puts Cu's and Ag's filled d levels too high, so such a compound's gap is typically 0.6 to 1.1 eV too narrow, and can close."], "caution": "Some of these results are doubtful; see the notes after them.", "structure": {"cell": {"a": 20.375, "b": 4.062, "c": 7.289, "beta": 98.83}, "sites": [["Cu", "4i", 0.0487, 0, 0.1482], ["Cu", "4i", 0.2857, 0, 0.576], ["Zr", "4i", 0.3539, 0, 0.9493], ["Te", "4i", 0.079, 0, 0.8171], ["Te", "4i", 0.2499, 0, 0.2204], ["Te", "4i", 0.4154, 0, 0.6372]], "relaxed_in": "r²SCAN+rVV10", "before_relaxation": {"source": "a calculated one from the Materials Project", "space_group": "C2/m", "cell": {"a": 20.518, "b": 4.09, "c": 7.359, "beta": 99.06}, "sites": [["Cu", "4i", 0.0494, 0, 0.1489], ["Cu", "4i", 0.286, 0, 0.5763], ["Zr", "4i", 0.3535, 0, 0.9481], ["Te", "4i", 0.0791, 0, 0.8216], ["Te", "4i", 0.25, 0, 0.2216], ["Te", "4i", 0.4148, 0, 0.6396]]}}, "values": {"formation_energy_eV_per_atom": -0.596, "energy_above_hull_meV_per_atom": 0, "cohesive_energy_eV_per_atom": 4.22, "band_gap_eV": 0.0, "states_at_fermi_level_per_eV_per_atom": 0.02, "unenhanced_sommerfeld_coefficient_mJ_per_K2_per_mol_of_atoms": 0.06, "density_g_per_cm3": 6.7, "volume_Å3_per_atom": 24.84, "magnetic_order": "none", "formation_energy_with_spin_orbit_eV_per_atom": -0.588, "band_gap_with_spin_orbit_eV": 0.0, "states_at_fermi_level_with_spin_orbit_per_eV_per_atom": 0.03, "dimensions_of_bonding": 3, "is_polar": false, "nearest_neighbours_Å": {"Cu–Te": 2.58, "Zr–Te": 2.76}, "neighbours": {"Cu1": "4 Te (1 at 2.58, 2 at 2.60 and 1 at 2.65 Å), 1 Cu at 2.70 Å and 2 Zr at 3.00 Å [CuTe₄ tetrahedron, angles 98 to 119°]", "Cu2": "4 Te (1 at 2.58, 1 at 2.61 and 2 at 2.68 Å), 2 Cu at 2.64 Å and 1 Zr at 2.86 Å [CuTe₄ tetrahedron, angles 99 to 120°]", "Zr": "6 Te at 2.76 to 3.11 Å and 3 Cu (1 at 2.86 and 2 at 3.00 Å) [ZrTe₆ octahedron, uneven bonds, angles 76 to 105°]", "Te1": "2 Cu at 2.58 and 2.65 Å and 2 Zr at 2.86 Å", "Te2": "3 Cu (1 at 2.58 and 2 at 2.68 Å) and 3 Zr (2 at 3.05 and 1 at 3.11 Å)", "Te3": "3 Cu (2 at 2.60 and 1 at 2.61 Å) and 1 Zr at 2.76 Å"}, "lowest_mixture_of_other_formulas": [{"formula": "ZrTe2", "space_group": "P-3m1", "share_of_atoms": 0.5, "formation_energy_eV_per_atom": -1.057, "structure_is_from": "the Materials Project"}, {"formula": "Cu7Te4", "space_group": "P-3m1", "share_of_atoms": 0.458, "formation_energy_eV_per_atom": -0.071, "structure_is_from": "OQMD"}, {"formula": "Cu", "share_of_atoms": 0.042}], "energy_above_that_mixture_meV_per_atom": -35}, "notes_on_the_results": {"notes": ["The states at the Fermi level are averaged over about 0.1 eV. Its bands overlap so little that this average may be what gives it most of them, so they and the Sommerfeld coefficient are only rough.", "Through its 4 Te, Cu1 shares edges with 1 Cu and 2 Zr, and corners with 4 Cu (Cu–Te–Cu 103 to 107°) and 2 Zr. Through its 4 Te, Cu2 shares a face with 1 Zr, edges with 2 Cu, and corners with 4 Cu (Cu–Te–Cu 99 to 107°) and 7 Zr. Through its 6 Te, Zr shares a face with 1 Cu, edges with 2 Cu and 4 Zr, and corners with 9 Cu.", "The relaxed crystal is itself among the listed phases, one from the Materials Project, and the Materials Project or the COD lists a sample in its space group.", "No lower state came from starting with parallel spins.", "Any gap is under 0.05 eV, as the valence and conduction bands touch or nearly do.", "With spin–orbit coupling it has no gap, as the valence and conduction bands overlap by at least 0.07 eV. Without it there is none, as they touch."]}, "run_times": {"relaxation_and_ground_state": ["r²SCAN+rVV10 single point (12 atoms, 36 k-points, spin-polarised): 18 s on 4 vCPUs (AMD EPYC).", "r²SCAN+rVV10 single point, 4 runs (12 atoms): from 8 s (135 k-points, light settings) to 16 s (360 k-points) on 16 vCPUs (AMD EPYC), summing to 48 s.", "r²SCAN+rVV10 relaxation (12 atoms, 135 k-points, 5 steps): 15 s on 16 vCPUs (AMD EPYC).", "r²SCAN+rVV10 single point with band energies, 3 runs (12 atoms, 160 k-points): from 12 s (bands at 21 k-points) to 25 s (bands at 233 k-points) on 16 vCPUs (AMD EPYC), summing to 50 s.", "r²SCAN+rVV10 single point with density of states (12 atoms, 80 k-points, 640-point k-mesh for the density of states): 28 s on 16 vCPUs (AMD EPYC).", "r²SCAN+rVV10+SOC single point with density of states (12 atoms, 80 k-points, 640-point k-mesh for the density of states): 58 s on 16 vCPUs (AMD EPYC).", "r²SCAN+rVV10+SOC single point with band energies (12 atoms, 80 k-points, bands at 12 k-points): 27 s on 16 vCPUs (AMD EPYC).", "Together these used 61 vCPU-minutes."]}}